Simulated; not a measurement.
{"formula": "LaTaO4", "space_group": "Pbca", "property": "large polarons", "method": {"name": "r²SCAN, by Fröhlich's model and Feynman's solution of it, from the band masses, the Born charges and the vibrations at Γ", "program": "dft", "known_error": "In our tests on six simple semiconductors and halides, the electrons' coupling lay within 20% of the value that follows from measurements in five (listed by Devreese, arXiv:cond-mat/0004497) and was half of it in CuCl (whose measured phonon we took from memory), and holes, edges of d or f bands and compounds of Pb, Bi or Po weren't tested."}, "notes": ["Spin–orbit coupling is left out. Where an edge is made of the levels of Ta, other than s levels, it can change that carrier's mass severalfold, and the other values change with the mass.", "Masses are in electron masses, at the polar phonons' energy from each band edge, and α is the Fröhlich coupling. The model leaves out short-range forces, which can trap a carrier whatever its α.", "The remaining notes are on the crystal's structure and ground state.", "A real form can lie above another if it is made at high pressure or temperature. DFT can also misrank two forms, as r²SCAN puts rutile above anatase, and hcp Co above bcc.", "In a wide-gap oxide of Ti, V, Nb, Ta, Mo or W, the gap in r²SCAN is typically 0 to 15% below the measured edge of absorption, by our tests."], "caution": "Some of these results are doubtful; see the notes after them.", "values": {"electron_frohlich_coupling": null, "electron_polaron_binding_meV": null, "electron_polaron_mass_m_e": null, "hole_frohlich_coupling": null, "hole_polaron_binding_meV": null, "hole_polaron_mass_m_e": null, "mean_longitudinal_polar_phonon_meV": null}, "structure": {"cell": {"a": 7.523, "b": 7.962, "c": 11.1}, "sites": [["La", "8c", 0.247, 0.1275, 0.0262], ["Ta", "8c", 0.0003, 0.6156, 0.7503], ["O", "8c", 0.0021, 0.1265, 0.2472], ["O", "8c", 0.07, 0.122, 0.5801], ["O", "8c", 0.0685, 0.6266, 0.5793], ["O", "8c", 0.2499, 0.126, 0.8067]], "relaxed_in": "r²SCAN", "starting_structure": "a calculated one from the Materials Project"}, "ground_state": {"method": "r²SCAN", "program": "dft", "energy_above_hull_meV_per_atom": 19, "magnetic_order": "none"}, "notes_on_the_results": {"notes": ["A vibration at Γ is imaginary, at 89i cm⁻¹, so the crystal would distort. That vibration's kinetic energy is 83% O and 14% La.", "ε∞ is 4.68. What follows is for the undistorted crystal, and leaves out any vibration that stays imaginary with the long wave's own field. By the others, 1/ε∞ − 1/ε₀, as a mean over directions, is 0.197. The longitudinal polar modes that screen most lie between 31 and 96 meV. One mean stands for them only roughly. Of all this, only ε∞ counts as a value.", "Electrons: the conductivity mass is 0.62, and α uses ⟨√m⟩² = 0.88, over 2 bands. Summed over the polar modes, α is 2.85, and with a mean phonon of 63 meV the length √(ħ/2mω) is 8.3 Å. The polaron is bound by 186 meV, and its mass is 1.7. With the band's anisotropy, the coupling is taken to add to the polaron's mass as α = 4.14 would in a round band. The bands' mixing, which is left out, would make the polaron heavier. By direction and band, the masses run from about 0.33 to 31 or more, so one mass stands for them only roughly. None of these numbers for the electrons counts as a value, since the crystal would distort.", "Holes: the conductivity mass is 1.6, and α uses ⟨√m⟩² = 2.0, over 3 bands. Summed over the polar modes, α is 4.27, and with a mean phonon of 64 meV the length √(ħ/2mω) is 5.4 Å. The polaron is bound by 290 meV, and its mass is 7.3. With the band's anisotropy, the coupling is taken to add to the polaron's mass as α = 5.31 would in a round band. The bands' mixing, which is left out, would make the polaron heavier. By direction and band, the masses run from about 0.75 to 35 or more, so one mass stands for them only roughly. So heavy a carrier, with so short a length, may really be a small polaron, which this model doesn't describe. None of these numbers for the holes counts as a value, since the crystal would distort.", "The remaining notes are on the crystal's structure and ground state.", "The crystal's structure is within 0.1 Å of space group Pbcm.", "The crystal lies 19 meV per atom above another structure of this formula, a measured one (COD 1528966) in space group P2_1/c."]}, "run_times": {"this_property": ["r²SCAN DFPT Γ-point phonons, permittivity and Born charges with their ground state (48 atoms, 18 k-points, further k-points of its own for the field's response): 2.6 min on 16 vCPUs (AMD EPYC).", "r²SCAN single point with band energies (48 atoms, 18 k-points, bands at 56 k-points): 41 s on 16 vCPUs (AMD EPYC).", "Together these used 53 vCPU-minutes."]}}